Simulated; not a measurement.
{"formula": "Ag2In2TeSe3", "space_group": "C2", "property": "dielectric response", "method": {"name": "r²SCAN perturbation theory for the field, and r²SCAN+rVV10 finite displacements for the vibrations, at 0 K", "program": "dft"}, "notes": ["In our tests on crystals that have gaps under 1.5 eV and no Pb or Bi, the electronic permittivity was up to 40% off.", "The indices and the reflectance, at normal incidence, hold well below the gap and above the vibrations, and the polarisability is by Clausius and Mossotti's relation. A single permittivity is a mean over directions, and the single index and the reflectance follow from the mean electronic permittivity. The principal indices are listed lowest first, and the birefringence is their spread.", "Tensors have x along a and y in the plane of a and b, and a Born tensor is that of the atom at its site's listed position, with a row for each direction of the field. An element's sites are numbered in the structure's order.", "The listed frequencies are harmonic, at Γ and transverse, with each degenerate set given once. Stability away from Γ wasn't calculated.", "The static permittivity is for a cell that keeps its shape, so it leaves out any part from a piezoelectric strain.", "The values leave out spin–orbit coupling.", "The remaining notes are on the crystal's structure and ground state.", "r²SCAN+rVV10 puts Cu's and Ag's filled d levels too high, so such a compound's gap is typically 0.6 to 1.1 eV too narrow, and can close."], "caution": "Some of these results are doubtful; see the notes after them.", "structure": {"cell": {"a": 13.485, "b": 6.165, "c": 6.248, "beta": 116.81}, "sites": [["Ag", "4c", 0.1331, 0, 0.8679], ["In", "4c", 0.1272, 0.5196, 0.3848], ["Te", "2a", 0, 0.2526, 0], ["Se", "2b", 0, 0.7603, 0.5], ["Se", "4c", 0.2507, 0.2659, 0.7412]], "relaxed_in": "r²SCAN+rVV10", "starting_structure": "a calculated one from the Open Quantum Materials Database"}, "values": {"static_permittivity": 11.7, "electronic_permittivity": 8.81, "ionic_permittivity": 2.86, "refractive_index": 2.97, "principal_refractive_indices": [2.943, 2.961, 3.0], "birefringence": 0.057, "reflectance_below_the_gap": 0.246, "electronic_polarisability_Å3_per_formula_unit": 40.0, "static_permittivity_tensor": [[12.0, 0, 0.4], [0, 11.5, 0], [0.4, 0, 11.6]], "electronic_permittivity_tensor": [[8.92, 0, 0.14], [0, 8.76, 0], [0.14, 0, 8.74]], "born_charges_e": [{"site": "Ag", "mean": 1.25, "tensor": [[1.16, 0, -0.03], [0.12, 1.28, -0.11], [0, 0.03, 1.31]]}, {"site": "In", "mean": 2.85, "tensor": [[2.96, -0.13, 0.14], [0.15, 2.78, -0.31], [0.09, 0.31, 2.82]]}, {"site": "Te", "mean": -1.68, "tensor": [[-1.26, 0, -0.27], [0, -1.43, 0], [-0.36, 0, -2.34]]}, {"site": "Se1", "mean": -2.19, "tensor": [[-2.94, 0, 0.37], [0, -1.9, 0], [0.49, 0, -1.74]]}, {"site": "Se2", "mean": -2.17, "tensor": [[-2.02, 0.59, -0.15], [0.67, -2.39, 0.27], [-0.16, 0.35, -2.09]]}], "infrared_active_frequencies_cm-1": [20, 22, 42, 51, 57, 59, 105, 113, 126, 131, 145, 152, 153, 154, 165, 184, 192, 198, 200, 205, 208], "permittivity_that_each_adds": [0.05, 0.01, 0.03, 0.0, 0.01, 0.01, 0.1, 0.08, 0.0, 0.23, 0.24, 0.11, 0.34, 0.15, 0.07, 0.17, 0.42, 0.15, 0.25, 0.11, 0.33], "other_optical_frequencies_cm-1": [], "highest_polar_longitudinal_frequency_cm-1": 224}, "ground_state": {"method": "r²SCAN+rVV10", "program": "dft", "energy_above_hull_meV_per_atom": 8, "magnetic_order": "none"}, "notes_on_the_results": {"notes": ["The least direct gap is only 0.41 eV in r²SCAN, whose gaps are usually too narrow, so the electronic permittivity and the figures that follow from it may be too large. In our tests r²SCAN's ε∞ was 7% above measurement in GaAs, but 29% in Cu₂O, whose band edge has d states.", "Of the 2.86 that the ions add to the mean permittivity, 0.42 comes from the vibration at 192 cm⁻¹ (kinetic energy 64% Se and 33% In), 0.34 from that at 153 cm⁻¹ (71% Se and 23% Ag) and 0.33 from that at 208 cm⁻¹ (68% Se and 31% In). The lowest vibration that adds 0.1 or more is at 131 cm⁻¹ (65% Te and 31% Ag), and adds 0.23. The polar vibrations' mean frequency, weighted by what each adds and taken over inverse squares, is 158 cm⁻¹. That leaves out those under 57 cm⁻¹, which together add only 0.09.", "The lowest optical vibration's kinetic energy is 61% Ag, 18% Se and 12% Te, and the highest one's 68% Se and 31% In.", "The lowest vibration at Γ, at 20 cm⁻¹, is too near zero to tell whether the crystal would distort."], "on_the_method": {"known_error": "In our tests against measurements, in r²SCAN, electronic permittivities over 5, in transition metals' compounds, were typically 16% too high (12 crystals), and static ones under 20 in those compounds were 13% off (10, mostly measured at room temperature)."}}, "run_times": {"this_property": ["r²SCAN+rVV10 finite-difference Γ-point phonons with their ground state (8 atoms, 180 k-points): 3.6 min on 16 vCPUs (AMD EPYC).", "r²SCAN DFPT permittivity and Born charges with their ground state (8 atoms, 180 k-points, further k-points of its own for the field's response): 4.2 min on 16 vCPUs (AMD EPYC).", "Together these used 2.1 vCPU-hours."]}}